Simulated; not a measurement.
{"formula": "Sr4PI5", "space_group": "C2/m", "property": "spin–orbit splittings at the band edges", "method": {"name": "r²SCAN with spin–orbit coupling", "program": "dft", "known_error": "In our tests on 11 semiconductors with no atom heavier than tellurium, r²SCAN's split-off energies were typically 5% under the measured ones (in Carrier and Wei, arXiv:cond-mat/0403409), while its gaps are usually too narrow, and its spin splittings have had only one test against measurement (Sakano et al., arXiv:1205.3005)."}, "notes": ["The bands, and so the gap, were made self-consistent with spin–orbit coupling, with no atom moved.", "The crystal has an inversion, which with time reversal keeps every level twofold, so no band's spins are split.", "Coordinates of k are in the reciprocal axes of the conventional cell.", "The remaining notes are on the crystal's structure and ground state.", "The gap of a halide in r²SCAN+rVV10 is typically 25 to 35% too narrow, by our tests."], "structure": {"cell": {"a": 20.077, "b": 4.588, "c": 9.047, "beta": 104.68}, "sites": [["Sr", "4i", 0.1554, 0, 0.0903], ["Sr", "4i", 0.4977, 0, 0.7731], ["P", "2a", 0, 0, 0], ["I", "2c", 0, 0, 0.5], ["I", "4i", 0.3304, 0, 0.1668], ["I", "4i", 0.3293, 0, 0.6502]], "relaxed_in": "r²SCAN+rVV10", "starting_structure": "a calculated one from the Open Quantum Materials Database"}, "values": {"r²SCAN_gap_without_the_coupling_eV": 2.34, "r²SCAN_gap_with_the_coupling_eV": 2.32, "valence_top_at": "Γ", "conduction_bottom_at": "zone-boundary point k = (0.5, 0.5, 0)", "valence_spin_splitting_meV": 0, "valence_spin_splitting_coefficient_α_eV_Å": 0, "conduction_spin_splitting_meV": 0, "conduction_spin_splitting_coefficient_α_eV_Å": 0}, "ground_state": {"method": "r²SCAN+rVV10", "program": "dft", "energy_above_hull_meV_per_atom": 13, "magnetic_order": "none"}, "notes_on_the_results": {"notes": ["Without the coupling, neither edge is a threefold level that lies clear of the other bands, so no split-off energy is given."]}, "run_times": {"this_property": ["r²SCAN single point, 2 runs (10 atoms): 12 s (24 k-points) and 31 s (96 k-points) on 4 vCPUs (Intel Xeon).", "r²SCAN single point with band energies (10 atoms, 24 k-points, bands at 74 k-points): 8 s on 16 vCPUs (AMD EPYC).", "r²SCAN single point with band energies (10 atoms, 24 k-points, bands at 44 k-points): 23 s on 4 vCPUs (AMD EPYC).", "r²SCAN+SOC single point with band energies (10 atoms, 24 k-points, with a search for the band edges over many further k-points): 12 s on 16 vCPUs (AMD EPYC).", "Together these used 9.7 vCPU-minutes."]}}